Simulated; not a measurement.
{"formula": "EuCoSiN", "space_group": "P4/nmm", "property": "plasma frequency and Fermi velocity", "method": {"name": "r²SCAN", "program": "The DFT code and BoltzTraP2 26.3.1", "known_error": "In our tests on 28 metals, its plasma frequencies missed the measured ones by 13% in the median and were mostly too high, most of all in the magnets Fe and FeSn, at 1.7 and 2.6 times the measured."}, "notes": ["BoltzTraP2 interpolated the bands from 255 irreducible k-points. The sums over the Fermi surface are at 300 K, without spin–orbit coupling. The plasma frequency is Drude's, unscreened. All electrons are taken to have one mean free path λ, which isn't calculated. Correlations that make electrons heavier are left out.", "r²SCAN puts europium's filled 4f states too high, so the real crystal may be a semiconductor, with no Fermi surface.", "These are the figures of the magnetic order that is given, and can change much with that order.", "The remaining notes are on the crystal's structure and ground state.", "r²SCAN can make the volume of a compound of divalent Eu 5% too small. It also binds trivalent Eu too weakly, by about 0.6 eV for each Eu atom beyond its usual error, in our test against measurement.", "r²SCAN can choose the wrong magnetic order in a metal."], "caution": "The crystal's structure or ground state is in some doubt; see the notes after the results.", "values": {"plasma_frequency_eV": 1.84, "rms_fermi_velocity_1e5_m_per_s": 1.62, "resistivity_times_mean_free_path_1e-16_ohm_m2": 27.2, "lowest_plasma_frequency_eV": 1.22, "highest_plasma_frequency_eV": 2.08, "resistivity_times_mean_free_path_along_best_axis_1e-16_ohm_m2": 20.6, "resistivity_times_mean_free_path_along_worst_axis_1e-16_ohm_m2": 76.1}, "structure": {"origin_choice": 2, "cell": {"a": 3.728, "c": 8.262}, "sites": [["Eu", "2c", 0.25, 0.25, 0.3462], ["Co", "2a", 0.75, 0.25, 0], ["Si", "2c", 0.25, 0.25, 0.8508], ["N", "2c", 0.25, 0.25, 0.6406]], "relaxed_in": "r²SCAN", "starting_structure": "a guess, made by putting other elements into another crystal's structure, and relaxing or resizing it with learned potentials"}, "ground_state": {"method": "r²SCAN", "program": "dft", "energy_above_hull_meV_per_atom": 0, "magnetic_order": "antiferromagnetic"}, "notes_on_the_results": {"notes": ["The plasma frequency is 2.08 eV in the ab plane and 1.22 along c, with a root mean square of 1.84. On their own k-mesh, these sums have 0.71 states per eV and atom at the Fermi level.", "The resistivity times λ is 20.6 × 10⁻¹⁶ Ω m² in the ab plane and 76.1 along c, with a harmonic mean of 27.2.", "The remaining notes are on the crystal's structure and ground state.", "r²SCAN puts europium's filled 4f states too high, which often closes a gap. In that functional the crystal's electrons nearly fill whole bands, so the real one may well be a semiconductor."]}, "run_times": {"this_property": ["r²SCAN single point with band energies, 5 runs (16 atoms, 392 k-points, spin-polarised): from 40 s (bands at 108 k-points) to 60 s (bands at 255 k-points) on 16 vCPUs, summing to 4.0 min.", "BoltzTraP2, band interpolation and Boltzmann transport, 3 runs (16 atoms, 32 bands): from 9 s (108 irreducible k-points) to 10 s (45 irreducible k-points) on 4 vCPUs (AMD EPYC), summing to 28 s.", "Together these used 65 vCPU-minutes."]}}